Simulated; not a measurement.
{"property": "how strain changes a point defect's energies", "host": "fluorite-type CoSi2", "formula": "CoSi2", "defect": "Ag on a site of Co", "symbol": "Ag_Co", "method": "Plane-wave PAW DFT, in a supercell of 96 sites with 6×6×6 k-points, Methfessel–Paxton smearing of 0.2 eV and the defect's own symmetry, at 0 K and without vibrations, dispersion or spin–orbit coupling. It started on that site and was rattled and relaxed, and no other site was searched. PBEsol relaxed the atoms to 0.005 eV/Å without strain, and to 0.01 at each strain of the series. r²SCAN and RPBE each moved the atoms again, without strain. Each method has its own lattice and elastic constants, and its cutoff's middle is 390 eV in PBEsol, 570 eV in r²SCAN and 390 eV in RPBE. Each relaxed cell was searched for lower electronic states of that symmetry. A strained one starts from the unstrained structure and magnetic order, so another form may come lower under strain. Dipoles come from the stress less the perfect supercell's, averaged over the defect's own symmetry.", "known_error": "On about 4×4×4 k-points the main method (PBEsol, or RPBE in Fe, Co and Ni) missed 63 measured volumes of solutes and vacancies in elemental metals by just over 25% of their mean size on average, with every clear sign right, which narrowly fails a mark that was set beforehand. It was worst in iron and for both vacancies that were checked, whose contractions came out about twice the measured ones. No compound was checked. The series' departures from straight lines depend on the k-mesh, and are unsure.", "definitions": "Strain and stress are positive in tension. The conventional cell's a lies along x and its b in the plane of x and y, and tensors are listed as xx, yy, zz, yz, xz and xy. The elastic dipole is minus the formation energy's slope in the strain, with the atoms' chemical potentials fixed. The relaxation volume is that energy's slope in the pressure, where 1 Å³ is 6.24 meV/GPa. It's the crystal's change of volume at a fixed number of sites. An atom's listed neighbours are only its nearest, and may leave out bonds that are over about a tenth longer. Under biaxial strain the crystal is a film on the named plane with a free face, and under uniaxial stress a bar along the named direction with free sides, both by linear elasticity.", "notes": [], "host_crystal": {"space_group": "Fm-3m", "a_b_c_Å": {"PBEsol": [5.312, 5.312, 5.312], "r²SCAN": [5.315, 5.315, 5.315], "RPBE": [5.391, 5.391, 5.391]}, "volume_per_atom_Å3": {"PBEsol": 12.49, "r²SCAN": 12.51, "RPBE": 13.05}, "bulk_modulus_GPa": {"PBEsol": 194, "r²SCAN": 197, "RPBE": 171}, "elastic_constants_in_PBEsol_GPa": {"C11": 263, "C12": 160, "C44": 96}}, "structure_in_PBEsol": {"point_group_within_0.04_Å": "m-3m", "in_words": "One Ag has 8 Si at 2.49 Å, and lies on a site of Co, which in the perfect crystal has 8 neighbours at a mean 2.30 Å.", "nearest_atoms_Å": ["Ag 0.00 0.00 0.00", "Si 1.44 1.44 1.44", "Si -1.44 -1.44 -1.44", "Si 1.44 1.44 -1.44", "Si 1.44 -1.44 1.44", "Si -1.44 1.44 -1.44", "Si 1.44 -1.44 -1.44", "Si -1.44 -1.44 1.44", "Si -1.44 1.44 1.44"]}, "Bader_charges_and_volumes_in_PBEsol": "Ag -1.04 e and 18.4 Å³; the perfect host's Co -1.17 e and 13.5 Å³; the perfect host's Si +0.58 e and 12.0 Å³", "elastic_dipole_eV": {"PBEsol": [13.8, 13.8, 13.8, 0.0, 0.0, 0.0], "r²SCAN": [14.4, 14.4, 14.4, 0.0, 0.0, 0.0], "RPBE": [13.3, 13.3, 13.3, 0.0, 0.0, 0.0]}, "relaxation_volume_Å3": {"PBEsol": 11.4, "r²SCAN": 11.7, "RPBE": 12.5}, "slopes_of_the_formation_energy": {"meV_per_%_of_biaxial_strain": {"(0 0 1)": {"PBEsol": -108, "r²SCAN": -115, "RPBE": -100}}, "meV_per_%_of_strain_under_uniaxial_stress": {"[1 0 0]": {"PBEsol": -33, "r²SCAN": -36, "RPBE": -31}}}, "agreement_of_the_methods": "Each of the defect's volumes and slopes has 3 methods. Of the 3 that aren't close to zero, they agree on every sign, and their range is a median 13% of the largest size.", "series_in_PBEsol": {"hydrostatic_pressure": {"volume_change_%": [-1.5, 0.0, 1.5], "pressure_GPa": [3.02, 0.0, -2.81], "defect": {"change_in_formation_energy_meV": [210, 0, -204], "mean_distance_from_Ag_to_its_8_nearest_Si_Å": [2.476, 2.49, 2.505]}}, "biaxial_strain_on_(0 0 1)": {"strain_%": [-2.0, -1.0, 0.0, 1.0, 2.0], "stress_GPa": [-4.57, -2.27, 0.0, 2.28, 4.63], "volume_change_per_unit_strain": 0.78, "defect": {"change_in_formation_energy_meV": [179, 98, 0, -117, -255], "mean_distance_from_Ag_to_its_8_nearest_Si_Å": [2.48, 2.483, 2.49, 2.5, 2.514]}}, "uniaxial_stress_along_[1 0 0]": {"strain_%": [-1.0, 0.0, 1.0], "stress_GPa": [-1.47, 0.0, 1.36], "volume_change_per_unit_strain": 0.24, "defect": {"change_in_formation_energy_meV": [29, 0, -37], "mean_distance_from_Ag_to_its_8_nearest_Si_Å": [2.489, 2.49, 2.494]}}}, "run_times": ["PBEsol relaxation, in the DFT code (96 atoms): 40 s on 16 vCPUs (Intel Xeon).", "PBEsol relaxation and search for lower states of the perfect supercell, in the DFT code (96 atoms): 55 s on 16 vCPUs (AMD EPYC).", "PBEsol relaxation and search for lower states, in the DFT code (96 atoms): 141 s on 16 vCPUs (Intel Xeon).", "PBEsol relaxations and searches for lower states under strain of the perfect supercell, in the DFT code, 3 runs (96 atoms): 101 to 382 s each on 16 vCPUs (AMD EPYC).", "PBEsol relaxations and searches for lower states under strain, in the DFT code, 3 runs (96 atoms): 345 to 1,241 s each on 16 vCPUs (Intel Xeon).", "r²SCAN relaxation and search for lower states of the perfect supercell, in the DFT code (96 atoms): 144 s on 16 vCPUs (AMD EPYC).", "r²SCAN relaxation and search for lower states, in the DFT code (96 atoms): 342 s on 16 vCPUs (AMD EPYC).", "RPBE relaxation and search for lower states of the perfect supercell, in the DFT code (96 atoms): 84 s on 16 vCPUs (AMD EPYC).", "RPBE relaxation and search for lower states, in the DFT code (96 atoms): 172 s on 16 vCPUs (Intel Xeon)."]}